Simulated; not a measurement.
{"formula": "Li4SmY3Te8", "space_group": "R-3m", "property": "relaxed structure and formation energy", "method": {"name": "r²SCAN+rVV10", "program": "our DFT code"}, "notes": ["A learned potential took the relaxation's first steps, and DFT finished it. No distortion of lower symmetry was looked for, except any that an order of spins or orbitals brings, so the crystal may be unstable against one.", "The values with spin–orbit coupling rest on a further run, with no atom moved. All the others leave it out. In our tests on six compounds, our DFT code and VASP differed by 0.01 eV per atom on average in the coupling's effect on the formation energy.", "The hull is built from a list of measured and predicted phases of these elements, in the same method. Most of those were relaxed by a learned potential and then loosely by DFT, which in a few left the potential's cell as it was.", "A label such as Li1 counts that element's sites, in the structure's order.", "The formation energy is relative to bcc Li, rhombohedral Sm, hcp Y (ferromagnetic in r²SCAN+rVV10, unlike the real metal; the moments lower that metal by about 40 meV per Y atom) and trigonal Te.", "Our list of phases has no other structure of this formula, so none was compared.", "Sm is calculated as trivalent, with its 4f electrons held in the core, so their moment and levels are left out. Its PAW file is pslibrary's, regenerated with an added f projector that was set by agreement with VASP.", "Holding 4f in the core leaves false steps in formation energy from one lanthanide to the next. The energy above the hull mostly cancels these steps. A frozen 4f shell overstates the lanthanides' contraction. In our r²SCAN tests against measured cells, insulators' volumes were typically 2% too large with Pr or Nd and 1 to 2% too small with Dy to Tm, against 0.5% too large with Y, La or Lu. Sm's empty 4f level may really lie below the conduction band, and narrow the gap.", "The gap in r²SCAN+rVV10 is typically 20 to 30% too narrow, by our tests.", "With spin–orbit coupling a gap in r²SCAN+rVV10 is usually too narrow, so it needn't be nearer the real one than the gap without.", "Its values with spin–orbit coupling are our DFT code's without it, plus the changes that VASP finds in r²SCAN, since our DFT code can't add it with our PAW files that hold 4f electrons in the core."], "caution": "Some of these results are doubtful; see the notes after them.", "structure": {"cell": {"a": 8.682, "c": 21.093}, "sites": [["Li", "3a", 0, 0, 0], ["Li", "9e", 0.5, 0, 0], ["Sm", "3b", 0, 0, 0.5], ["Y", "9d", 0.5, 0, 0.5], ["Te", "6c", 0, 0, 0.2515], ["Te", "18h", 0.1648, 0.8352, 0.0811]], "relaxed_in": "r²SCAN+rVV10", "before_relaxation": {"source": "a calculated one from the Alexandria database", "space_group": "R-3m", "cell": {"a": 8.727, "c": 21.224}, "sites": [["Li", "3a", 0, 0, 0], ["Li", "9e", 0.5, 0, 0], ["Sm", "3b", 0, 0, 0.5], ["Y", "9d", 0.5, 0, 0.5], ["Te", "6c", 0, 0, 0.2516], ["Te", "18h", 0.1646, 0.8354, 0.081]]}}, "values": {"formation_energy_eV_per_atom": -1.531, "energy_above_hull_meV_per_atom": 1, "band_gap_eV": 1.2, "density_g_per_cm3": 5.3, "volume_Å3_per_atom": 28.68, "magnetic_order_without_4f_moments": "none", "formation_energy_with_spin_orbit_eV_per_atom": -1.519, "band_gap_with_spin_orbit_eV": 0.92, "dimensions_of_bonding": 3, "is_polar": false, "nearest_neighbours_Å": {"Li–Te": 3.01, "Y–Te": 3.08, "Sm–Te": 3.11}, "neighbours": {"Li1": "6 Te at 3.01 Å [LiTe₆ octahedron]", "Li2": "6 Te (2 at 3.04 and 4 at 3.05 Å) [LiTe₆ octahedron]", "Sm": "6 Te at 3.11 Å [SmTe₆ octahedron]", "Y": "6 Te at 3.08 Å [YTe₆ octahedron]", "Te1": "3 Li at 3.04 Å and 3 Y at 3.08 Å", "Te2": "3 Li (1 at 3.01 and 2 at 3.05 Å), 2 Y at 3.08 Å and 1 Sm at 3.11 Å"}, "lowest_mixture_of_other_formulas": [{"formula": "LiYTe2", "space_group": "R-3m", "share_of_atoms": 0.75, "formation_energy_eV_per_atom": -1.532, "structure_is_by_analogy": true}, {"formula": "LiSmTe2", "space_group": "R-3m", "share_of_atoms": 0.25, "formation_energy_eV_per_atom": -1.532, "structure_is_by_analogy": true}], "energy_above_that_mixture_meV_per_atom": 1}, "notes_on_the_results": {"notes": ["Through its 6 Te, Li1 shares edges with 6 Li and 6 Y, and corners with 6 Sm. Through its 6 Te, Li2 shares edges with 6 Li, 2 Sm and 4 Y, and corners with 6 Y. Through its 6 Te, Sm shares edges with 6 Li and 6 Y, and corners with 6 Li. Through its 6 Te, Y shares edges with 6 Li, 2 Sm and 4 Y, and corners with 6 Li.", "No moments survive from a start with parallel spins.", "Whether the band gap is direct is left open, since the calculated cell is nearly 4 copies of a smaller one, whose bands it folds together.", "In VASP's r²SCAN, the gap with spin–orbit coupling is 0.95 eV, against 1.23 eV without it. Its band edges weren't searched for again with spin–orbit coupling, so its gap with that may be too wide."], "on_the_method": {"known_error": "On compounds with a large volume per atom in our tests, it missed measured formation enthalpies by 0.06 eV per atom and volumes by 1.7% on average. Its competing phases and elements may have used any of our builds. Put on one zero, their energies agreed within 0.13 meV per atom in nine of ten, but about one magnetic run in fifty ended in another state."}}, "run_times": {"relaxation_and_ground_state": ["The learned potential PET-OMat, first guess at the structure, which DFT may not use (16 atoms): 10 s on 4 vCPUs (AMD EPYC).", "Our DFT code, r²SCAN+rVV10 single point, 2 runs (16 atoms): 29 s (3×3×3 k-mesh, spin-polarised) and 32 s (108 k-points) on 4 vCPUs (Intel Xeon).", "Our DFT code, r²SCAN+rVV10 relaxation (16 atoms, 3×3×3 k-mesh, 5 steps): 14 s on 16 vCPUs (Intel Xeon).", "Our DFT code, r²SCAN+rVV10 single point with band energies (16 atoms, 3×3×3 k-mesh, bands at 35 k-points): 22 s on 16 vCPUs (Intel Xeon).", "Our DFT code, r²SCAN+rVV10 single point with band energies (16 atoms, 3×3×3 k-mesh, bands at 3 k-points): 16 s on 4 vCPUs (Intel Xeon)."]}}